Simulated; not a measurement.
{"formula": "LaPdPtZn2", "space_group": "Imm2", "property": "optical response and colour of a metal", "method": {"name": "r²SCAN", "program": "dft", "known_error": "In our tests on 21 metals, its reflectance near 633 nm missed the measured one by 4 percentage points in the median, but by 19 to 28 in copper, TiN and AuAl₂, and in an earlier test by 38 in VN."}, "notes": ["The spectrum is that of independent particles, without local fields or spin–orbit coupling. The free electrons' damping isn't calculated, but taken as 0.1 eV. The transitions between bands are smeared by 0.1 eV, and their lifetimes, which would smooth peaks and dips, are left out.", "A reflectance is a flat surface's at normal incidence, and the colour is that of its mirror reflection in daylight. They and ε are means over polarisations. The film is free-standing and has that mean ε, and the sunlight is AM1.5G. The sphere is far smaller than the wavelength, and a value for a range is a mean over photon energy. The dip is the lowest clear local minimum from 390 to 750 nm, and its place is only rough.", "r²SCAN misplaces the f levels of La, so the transitions from or to them are unreliable.", "The lowest plasmon is taken as the first energy at which ε₁ rises through zero with an ε₂ under 2, or under 5 if that zero is sharp. The strongest peak of energy loss can lie far higher. Over 8 eV ε₁ often grazes zero, so the plasmon can be many eV wide, and another zero could have counted. Its energy hasn't been tested against measurement."], "structure": {"cell": {"a": 3.93, "b": 4.146, "c": 11.806}, "sites": [["La", "2a", 0, 0, 0], ["Pd", "2b", 0, 0.5, 0.2609], ["Pt", "2a", 0, 0, 0.4145], ["Zn", "2a", 0, 0, 0.629], ["Zn", "2b", 0, 0.5, 0.7601]], "relaxed_in": "r²SCAN", "starting_structure": "a calculated one from the Alexandria database"}, "values": {"unscreened_plasma_energy_of_free_electrons_eV": 4.29, "least_unscreened_plasma_energy_over_polarisations_eV": 3.75, "polarisation_of_plasmon_and_onset": "along a", "lowest_plasmon_eV": 11.9, "interband_onset_eV": null, "reflectance_percent": {"450 nm": 46, "550 nm": 50, "633 nm": 55, "650 nm": 55}, "permittivity_at_633_nm": {"ε1": -4.5, "ε2": 14}, "dip_in_reflectance": {"wavelength_nm": 470, "reflectance_percent": 44}, "interband_ε2": {"0.5 eV": 84, "0.75 eV": 75, "1 eV": 56, "1.25 eV": 27, "1.5 eV": 17, "2 eV": 14, "3 eV": 13, "5 eV": 5.9}, "plasmonic_quality_−ε1/ε2_at_633_nm": 0.32, "colour_CIELAB": {"L*": 77, "a*": 3, "b*": 5, "C*": 6}, "sunlight_absorbed_by_an_opaque_piece_percent": 37, "daylight_through_a_10_nm_film_percent": 33, "width_of_hyperbolic_range_eV": 0.0, "absorption_of_a_small_sphere_in_water_um2_per_um3": {"400 to 700 nm": 20, "700 to 1350 nm": 5.1}, "mean_interband_ε2_from_800_to_2500_nm": 50}, "ground_state": {"method": "r²SCAN", "program": "dft", "energy_above_hull_meV_per_atom": 99, "magnetic_order": "none"}, "notes_on_the_results": {"notes": ["The free electrons' plasma energy is 4.29 eV (4.7 along a, 4.4 along b and 3.8 along c). The plasmon is given for light polarised along a, where the crystal conducts best. That polarisation's ε₁ first rises through zero at 2.69 eV, but with an ε₂ of 12 that is too damped to count as a plasmon. The lowest zero that is sharp, or has little loss, is the plasmon at 11.90 eV.", "For light polarised along a, the ε₂ of the transitions between bands is already over 1 at 0.3 eV, the lowest energy that is looked at, so no onset is given. A clear window, in which it stays under 1 just above the plasmon, is looked for only where the plasmon lies under 5 eV.", "The absorption of a small sphere of it in water has no strong, clear peak between 0.5 and 5 eV, but rises to 87 μm² per μm³ by 5 eV. The sphere's plasmon needs ε₁ near −3.5 and a small ε₂.", "From 2.43 eV to 2.96 eV, ε₁ is negative for one polarisation and positive for another, and that is the widest of several such stretches. But to count as hyperbolic it has to be larger in size than ε₂ in both, and no such range is 0.05 eV wide. Within that stretch it comes nearest at 2.54 eV, where ε is −2.3 + 12i along a, −2.1 + 12i along b and 1.8 + 9.5i along c."]}, "run_times": {"this_property": ["r²SCAN single point with independent-particle optics (5 atoms, 648 k-points, 324-point k-mesh for the optics, 88 bands, k·p interpolation between the k-points): 96 s on 4 vCPUs (Intel Xeon)."]}}